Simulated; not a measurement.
{"formula": "ThNBr", "space_group": "P4/nmm", "property": "point defect", "of": {"defect": "interstitial H"}, "method": {"name": "DD-RSH-CAM supercell at one k-point, with the atoms held where r²SCAN+rVV10 left them after a search in PBEsol, and corrected for its size", "program": "VASP 6.6.1, with our DFT code for the band gap and the permittivities, and pydefect 0.10.1 for the correction", "known_error": "Hydrogen's levels were 0.13 eV from measured ones on average in eight semiconductors, though in wide gaps it came out deep where a shallow state is also seen."}, "notes": ["Charges from +1 to −1 were calculated, in a supercell of 48 atoms whose images lie 11.2 Å apart. There, at one mean-value k-point, away from Γ, VASP relaxed eleven defect structures with PBEsol, and then, with r²SCAN+rVV10, the best at each charge that the defect held. A relaxation stops, often at its first step in the second functional, once it is predicted to gain under 4 meV more in the first or 8 meV in the second, and that gain is counted. One that runs out of steps may have up to 50 meV left. The size correction (after Kumagai and Oba) uses a static permittivity of 11 to 25 by axis.", "Only its likeliest places were calculated, so a lower one may have been missed. Only the nearest neighbours are listed, so longer bonds may be left out.", "The remaining notes are on the crystal's structure and ground state.", "The gap in r²SCAN+rVV10 is typically 20 to 30% too narrow, by our tests."], "caution": "Some of these results are doubtful; see the notes after them.", "structure": {"origin_choice": 2, "cell": {"a": 4.093, "c": 7.585}, "sites": [["Th", "2c", 0.25, 0.25, 0.1514], ["N", "2a", 0.75, 0.25, 0], ["Br", "2c", 0.25, 0.25, 0.6334]], "relaxed_in": "r²SCAN+rVV10", "starting_structure": "a calculated one from the Materials Project"}, "values": {"host_band_gap_eV": 4.15, "stable_charges": [1, -1], "transition_levels": [{"charges": "+1/-1", "above_valence_band_eV": 2.83, "below_conduction_band_eV": 1.32}]}, "ground_state": {"method": "r²SCAN+rVV10", "program": "our DFT code", "energy_above_hull_meV_per_atom": 0, "magnetic_order": "none"}, "notes_on_the_results": {"notes": ["VASP then ran DD-RSH-CAM on three of the defect's structures and on the perfect cell, with the atoms held. Those are the states that were stable in r²SCAN or might become so, and the hybrid hasn't tested any other charge. The valence-band top is the perfect cell's highest level, moved by r²SCAN's step from its k-point to the true top, and the gap of 4.2 eV is DD-RSH-CAM's by our DFT code. These values leave out spin–orbit coupling, which hardly changes the ground state's gap. DD-RSH-CAM's share of exact exchange falls from 100% at short range to 17% at long range, which is the inverse of the crystal's electronic permittivity, and is half way between at 0.4 Å. Where a band edge is made of f levels, DD-RSH-CAM's gap can be far too wide. In our tests of CeO₂ and ThO₂, whose f shells are empty, it is 5.0 and 7.3 eV, where HSE06 gives 3.6 and 6.1.", "As the Fermi level rises through the gap, the defect's charge goes from +1 to −1. (+1/−1) lies 2.83 eV above the valence-band top and 1.32 eV below the conduction-band bottom. It takes more than one electron at once (negative U), and there the charge 0 lies 1.25 eV higher.", "Counting from the valence-band top, the study from r²SCAN+rVV10's energies, in HSE06's gap of 3.6 eV, has (+1/−1) at 2.46 eV. That puts (+1/−1) 1.17 eV below HSE06's conduction-band bottom.", "At a charge of +1, it has 1 N at 1.04 Å. At a charge of −1, it has 2 Th at 2.22 Å, 1 N at 2.40 Å and 2 Br at 2.54 Å.", "Much of the conduction-band bottom lies on Th, whose 5f levels r²SCAN+rVV10 misplaces, so the defect's levels are less sure than usual.", "The remaining notes are on the crystal's structure and ground state.", "The crystal's strongest bonds, judged by their lengths, formed layers before its relaxation, and now form a three-dimensional network."]}, "run_times": {"this_property": ["Our DFT code, r²SCAN DFPT permittivity and Born charges with their ground state (6 atoms, 64 k-points, further k-points of its own for the field's response): 13 s on 4 vCPUs (AMD EPYC).", "Our DFT code, RPA@r²SCAN dielectric matrix at one q-point with its ground state (6 atoms, 4 k-points, 1,141 empty bands, 150 eV screening cutoff): 7 s on 16 vCPUs (AMD EPYC).", "Our DFT code, DD-RSH-CAM single point (6 atoms, 64 k-points): 17 s on 16 vCPUs (AMD EPYC).", "Our DFT code, DD-RSH-CAM's screened stand-in single point with band energies (6 atoms, 64 k-points, bands at 1 k-point): 21 s on 16 vCPUs (AMD EPYC).", "Our DFT code, r²SCAN single point, 2 runs (6 atoms): 5 s (64 k-points) and 7 s (294 k-points) on 4 vCPUs (AMD EPYC).", "Our DFT code, r²SCAN single point with band energies, 2 runs (6 atoms, 64 k-points): 6 s (bands at 10 k-points) and 8 s (bands at 67 k-points) on 4 vCPUs (AMD EPYC).", "Our DFT code, HSE06 single point with band energies (6 atoms, 64 k-points, bands at 1 k-point): 24 s on 16 vCPUs (AMD EPYC).", "Our DFT code, r²SCAN single point with band energies (6 atoms, 144 k-points, bands at 4 k-points): 8 s on 4 vCPUs (AMD EPYC).", "Our DFT code, r²SCAN DFPT Γ-point phonons, permittivity and Born charges with their ground state (6 atoms, 64 k-points, further k-points of its own for the field's response): 33 s on 4 vCPUs (AMD EPYC).", "pydefect, finite-size charge corrections, 15 runs: 2 to 3 s each on 4 vCPUs (AMD EPYC), summing to 34 s.", "Its runs, timed or not, include those on the perfect crystal, and the semilocal search for the defect's structures."]}}